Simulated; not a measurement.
{"formula": "RbGaBr3", "space_group": "P2_1/c", "property": "refractive index and optical absorption", "method": {"name": "r²SCAN+rVV10 by independent particles, moved to HSE06's gap, without excitons, local fields, phonons or spin–orbit coupling", "program": "dft", "known_error": "In our tests on 54 crystals with direct gaps over 1.2 eV, it missed the refractive index measured below the gap by 3% on average, while Abbe numbers were about a quarter too high, and absorption near the edge was often only half the measured."}, "notes": ["The onsets rest on HSE06's gap, which is too narrow in such halides, and leave out excitons, which lower a real edge and so take back part of that error. In our tests on five, that gap lay from 1.5 eV under the measured edge of absorption to 0.3 above it.", "Coordinates of k are in the reciprocal axes of the conventional cell.", "The remaining notes are on the crystal's structure and ground state.", "The gap of a halide in r²SCAN+rVV10 is typically 25 to 35% too narrow, by our tests."], "caution": "The crystal's structure or ground state is in some doubt; see the notes after the results.", "structure": {"cell": {"a": 7.347, "b": 8.823, "c": 12.738, "beta": 122.46}, "sites": [["Rb", "4e", 0.1907, 0.1262, 0.246], ["Ga", "4e", 0.1258, 0.5972, 0.0603], ["Br", "4e", 0.0664, 0.184, 0.9349], ["Br", "4e", 0.3178, 0.6894, 0.9703], ["Br", "4e", 0.372, 0.5184, 0.2693]], "relaxed_in": "r²SCAN+rVV10", "starting_structure": "a calculated one from the Alexandria database"}, "values": {"refractive_index_at_long_wavelengths": 1.8, "electronic_permittivity": 3.23, "refractive_index_at_589_nm": 1.84, "refractive_index_at_589_nm_by_polarisation": {"at 22° from a": 1.84, "along b": 1.84, "at 11° from c": 1.85}, "birefringence_at_long_wavelengths": 0.016, "birefringence_at_589_nm": 0.014, "abbe_number": 24, "onset_of_direct_absorption_at_1_per_μm_eV": 4.45, "onset_above_band_gap_eV": 0.1, "onset_of_direct_absorption_at_10_per_μm_eV": 4.46, "direct_absorption_at_589_nm_per_μm": 0, "efficiency_of_an_ideal_solar_cell_0.5_μm_thick_by_direct_absorption_percent": 0.0}, "ground_state": {"method": "r²SCAN+rVV10", "program": "dft", "energy_above_hull_meV_per_atom": 0, "magnetic_order": "none"}, "notes_on_the_results": {"notes": ["Every transition is moved up by 0.64 eV, which makes the least direct gap 4.45 eV, as in HSE06. The band gap in HSE06 is 4.35 eV, and without phonons nothing is absorbed between the two.", "The transition across r²SCAN+rVV10's least direct gap, at a point near k = (0.04, 0.03, −0.22), is weak: its Kane energy 2|p|²/m is 0.62 eV, as a mean over polarisations. The first transition at that point whose mean Kane energy is 1 eV or more lies 1.25 eV higher. But absorption is strong just above that gap, so the transition across the least direct gap doesn't describe the edge.", "The polarisations' onsets lie close together: their spread, from where one reaches 1 per μm to where all do, is 0.02 eV.", "Up to 11 eV, the mean ε₂, smoothed by 0.1 eV, has peaks of 2.8 at 4.6 eV, 3.6 at 5.7 eV, 5.3 at 7.3 eV and 5.2 at 9.1 eV.", "The remaining notes are on the crystal's structure and ground state.", "Learned potentials relaxed some other structures of this formula and put them higher, and DFT didn't calculate them, so one may still be lower."]}, "run_times": {"this_property": ["HSE06 single point with band energies (20 atoms, 12 k-points, bands at 7 k-points): 34 s on 32 vCPUs (Intel Xeon).", "r²SCAN+rVV10 single point with independent-particle optics (20 atoms, 24 k-points, 12-point k-mesh for the optics, 205 bands, k·p interpolation between the k-points): 57 s on 16 vCPUs (Intel Xeon).", "r²SCAN+rVV10 single point with independent-particle optics (20 atoms, 24 k-points, 1 k-point for the optics, 56 empty bands): 25 s on 16 vCPUs (Intel Xeon).", "Together these used 40 vCPU-minutes."]}}